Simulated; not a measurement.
{"material": "amorphous HfO₂ on GaP", "family": "amorphous insulators on silicon, germanium and other cubic channels", "design": {"channel": "GaP", "host": "Hf", "guest": null, "share": 0.5, "nitrogen": 0}, "what": "one periodic stack of amorphous HfO₂ and GaP(001), with two interfaces", "formula": "Ga48Hf38O88P40", "method": "A stack is periodic, with two abrupt interfaces on GaP(001), and has no native oxide, interlayer, hydrogen or fixed charge. Both of the channel's faces end in Ga. The insulator has just enough extra anions to take the electrons of the faces' cut bonds. The insulator was melted and quenched between the faces by the learned potential PET-MAD, with every mass set to 25 u, under restraints that keep the channel whole, its back bonds free of anions, the anions apart and the film unpolarised. Then r²SCAN relaxed it for up to about eight steps at one k-point, with the channel's inner planes held, and lined up the two sides by the potentials at their atoms. The insulator's edges are medians over 6 cells of the glass alone, which PET-MAD quenched and r²SCAN relaxed. They are from PBE0 with 1/ε∞ of exact exchange, in one snapshot of PET-MAD's zero-point and 300 K vibrations. The channel's edges are HSE06's at r²SCAN's lattice, with the valence edge raised as spin–orbit coupling raises r²SCAN's. The code is our DFT code, but for the channel's lattice and spin–orbit shift and the glass's ε∞, which are VASP's.", "check_against_measurements": {"summary": "This method failed its check, against internal photoemission from one group on 12 channels and photoemission from seven groups on silicon. Between channels, a change in the insulator's conduction edge over the channel's valence edge was 0.68 eV off (root mean square), where 0.5 was allowed and predicting no change gives 0.70. A change of insulator was 0.69 eV off for electrons, against 0.64, and 0.87 for holes, against 0.92. Without silica, both were about twice as far off as predicting no change. Against internal photoemission, the conduction edges of insulators other than silica lay 0.5 eV too low on silicon, on average, and 0.5 eV too high on germanium. Barriers for holes were 0.7 eV too high on average, and Al₂O₃'s and HfO₂'s on silicon 0.9 to 2.3 eV too high. Nine of the alloy channels weren't compared, SiGe among them. The channel's gap, which the barrier for electrons subtracts, is unchecked, as are the density, the permittivity and the bonds.", "properties": {}}, "caveats": ["The potential feels no long-range field, and it sets where the ions near the interface end up, and so the interface's dipole. Melting eight pairs again in r²SCAN moved their mean barriers by up to 0.7 eV, and the standard errors leave that out.", "A stack has a gap if r²SCAN gives it over 0.3 eV at its one k-point. The others are averaged in, and the mean is unsound if they are the majority.", "By our own rule, a cell is partly crystallised if its cations' strongest Bragg peak is over half a perfect crystal's. Glassy ones have 0.15 to 0.4 of it, and some lie between.", "The hybrid's gaps of these glasses can miss those of real films by about 2 eV either way. Silica's is 9.9 eV against a measured 8.9 (Afanas'ev and Stesmans, 2000)."], "this_stack": {"electron_barrier_ev": 1.769, "hole_barrier_ev": 2.226, "r2scan_gap_at_one_k_point_ev": 2.305}, "mean_of_all_stacks": {"electron_barrier_ev": 1.672, "hole_barrier_ev": 2.322, "percent_with_a_gap": 100.0}, "partly_crystallised": false, "strongest_bragg_peak_of_the_cations": 0.248, "mean_atom_of_the_channel_faces": {"bonds_to_insulator_anions": 2.062, "bonds_to_insulator_cations": 0.062, "bonds_along_the_face": 0.0, "share_with_under_four_bonds": 0.0}, "largest_force_left_ev_angstrom": 0.086, "quench_ps": 13.8, "structure_from_learned_potential": {"lattice_angstrom": [[10.9, 0.0, 0.0], [0.0, 10.9, 0.0], [0.0, 0.0, 29.927]], "sites_fractional": [["Ga", 0.9954, 0.9921, 0.4478], ["Ga", 0.2709, 0.2829, 0.4455], ["Ga", 0.0351, 0.5239, 0.4606], ["Ga", 0.2535, 0.7262, 0.4625], ["Ga", 0.5219, 0.0307, 0.4606], ["Ga", 0.762, 0.2293, 0.4551], ["Ga", 0.5279, 0.4589, 0.462], ["Ga", 0.7991, 0.7573, 0.4672], ["P", 0.1279, 0.392, 0.4062], ["P", 0.3824, 0.1285, 0.4102], ["P", 0.1432, 0.8703, 0.413], ["P", 0.3981, 0.6191, 0.4178], ["P", 0.6474, 0.3678, 0.4081], ["P", 0.8812, 0.1224, 0.4049], ["P", 0.6373, 0.8758, 0.4204], ["P", 0.8916, 0.6303, 0.4128], ["Ga", 0.0057, 0.2572, 0.3629], ["Ga", 0.2554, 0.002, 0.3651], ["Ga", 0.0084, 0.7542, 0.3652], ["Ga", 0.2632, 0.5123, 0.3647], ["Ga", 0.5059, 0.2534, 0.3637], ["Ga", 0.7456, 0.9948, 0.3652], ["Ga", 0.5078, 0.7547, 0.3698], ["Ga", 0.7601, 0.5087, 0.3654], ["P", 0.125, 0.125, 0.3187], ["P", 0.375, 0.375, 0.3187], ["P", 0.125, 0.625, 0.3187], ["P", 0.375, 0.875, 0.3187], ["P", 0.625, 0.125, 0.3187], ["P", 0.875, 0.375, 0.3187], ["P", 0.625, 0.625, 0.3187], ["P", 0.875, 0.875, 0.3187], ["Ga", 0.0, 0.0, 0.2732], ["Ga", 0.25, 0.25, 0.2732], ["Ga", 0.0, 0.5, 0.2732], ["Ga", 0.25, 0.75, 0.2732], ["Ga", 0.5, 0.0, 0.2732], ["Ga", 0.75, 0.25, 0.2732], ["Ga", 0.5, 0.5, 0.2732], ["Ga", 0.75, 0.75, 0.2732], ["P", 0.125, 0.375, 0.2276], ["P", 0.375, 0.125, 0.2276], ["P", 0.125, 0.875, 0.2276], ["P", 0.375, 0.625, 0.2276], ["P", 0.625, 0.375, 0.2276], ["P", 0.875, 0.125, 0.2276], ["P", 0.625, 0.875, 0.2276], ["P", 0.875, 0.625, 0.2276], ["Ga", 0.0, 0.25, 0.1821], ["Ga", 0.25, 0.0, 0.1821], ["Ga", 0.0, 0.75, 0.1821], ["Ga", 0.25, 0.5, 0.1821], ["Ga", 0.5, 0.25, 0.1821], ["Ga", 0.75, 0.0, 0.1821], ["Ga", 0.5, 0.75, 0.1821], ["Ga", 0.75, 0.5, 0.1821], ["P", 0.125, 0.125, 0.1366], ["P", 0.375, 0.375, 0.1366], ["P", 0.125, 0.625, 0.1366], ["P", 0.375, 0.875, 0.1366], ["P", 0.625, 0.125, 0.1366], ["P", 0.875, 0.375, 0.1366], ["P", 0.625, 0.625, 0.1366], ["P", 0.875, 0.875, 0.1366], ["Ga", 0.0045, 0.9959, 0.0914], ["Ga", 0.2446, 0.2538, 0.0926], ["Ga", 0.9959, 0.5023, 0.0879], ["Ga", 0.2492, 0.7495, 0.0906], ["Ga", 0.5018, 0.9995, 0.0917], ["Ga", 0.7506, 0.2493, 0.0903], ["Ga", 0.5023, 0.5001, 0.0901], ["Ga", 0.7504, 0.7483, 0.0904], ["P", 0.1226, 0.372, 0.0414], ["P", 0.366, 0.1228, 0.0504], ["P", 0.1259, 0.8743, 0.0425], ["P", 0.3849, 0.6388, 0.0467], ["P", 0.6218, 0.3651, 0.0432], ["P", 0.8771, 0.1172, 0.0463], ["P", 0.6277, 0.8767, 0.0462], ["P", 0.8688, 0.6278, 0.0384], ["Ga", 0.0187, 0.2119, 0.0006], ["Ga", 0.2606, 1.0, 0.9988], ["Ga", 0.975, 0.7846, 0.9967], ["Ga", 0.2773, 0.4913, 0.0079], ["Ga", 0.465, 0.2519, 0.0018], ["Ga", 0.7583, 0.988, 0.9992], ["Ga", 0.5091, 0.7688, 0.9933], ["Ga", 0.7201, 0.512, 0.9968], ["O", 0.5953, 0.8339, 0.9429], ["Hf", 0.1387, 0.775, 0.7947], ["Hf", 0.9602, 0.9917, 0.6964], ["O", 0.8408, 0.8941, 0.5799], ["Hf", 0.6578, 0.5452, 0.7972], ["O", 0.8219, 0.0621, 0.6594], ["O", 0.3743, 0.9065, 0.7107], ["O", 0.9229, 0.6459, 0.6813], ["O", 0.8769, 0.8824, 0.7396], ["O", 0.9727, 0.4447, 0.5103], ["O", 0.5479, 0.3292, 0.9156], ["O", 0.5466, 0.6951, 0.8165], ["O", 0.8006, 0.0856, 0.8069], ["Hf", 0.4834, 0.5073, 0.9277], ["Hf", 0.3752, 0.6055, 0.8351], ["O", 0.7603, 0.8051, 0.6522], ["Hf", 0.4189, 0.0871, 0.6934], ["O", 0.7691, 0.4212, 0.9472], ["Hf", 0.9821, 0.0157, 0.8091], ["Hf", 0.8241, 0.2738, 0.8091], ["O", 0.2916, 0.1258, 0.7492], ["Hf", 0.0607, 0.1497, 0.9072], ["O", 0.5354, 0.8673, 0.593], ["O", 0.628, 0.5333, 0.8826], ["O", 0.1176, 0.8649, 0.7357], ["O", 0.2575, 0.6345, 0.6984], ["O", 0.3998, 0.2371, 0.8235], ["Hf", 0.6259, 0.7308, 0.8837], ["O", 0.0359, 0.7723, 0.5604], ["O", 0.6281, 0.4291, 0.5125], ["Hf", 0.6451, 0.9821, 0.8246], ["Hf", 0.0984, 0.7218, 0.6924], ["Hf", 0.2072, 0.4985, 0.7388], ["O", 0.5825, 0.6037, 0.9759], ["O", 0.8535, 0.5697, 0.5978], ["O", 0.3002, 0.7751, 0.5203], ["O", 0.9052, 0.8853, 0.4858], ["O", 0.0435, 0.7536, 0.9386], ["O", 0.3154, 0.7596, 0.6077], ["Hf", 0.0213, 0.257, 0.5326], ["Hf", 0.0974, 0.3803, 0.8331], ["Hf", 0.195, 0.6662, 0.5676], ["O", 0.1669, 0.972, 0.8159], ["O", 0.1161, 0.3299, 0.7705], ["O", 0.3903, 0.3908, 0.9775], ["Hf", 0.9918, 0.9497, 0.5457], ["O", 0.4446, 0.6684, 0.8962], ["Hf", 0.8054, 0.4818, 0.5398], ["O", 0.4277, 0.1586, 0.9504], ["O", 0.2607, 0.576, 0.9555], ["O", 0.5227, 0.8941, 0.8665], ["O", 0.9748, 0.0051, 0.8841], ["O", 0.362, 0.449, 0.8799], ["O", 0.3475, 0.0701, 0.8805], ["O", 0.621, 0.1131, 0.8773], ["O", 0.8091, 0.6787, 0.9156], ["Hf", 0.1453, 0.6256, 0.9111], ["O", 0.0683, 0.1297, 0.6672], ["O", 0.6571, 0.8626, 0.7682], ["O", 0.3843, 0.9096, 0.9703], ["Hf", 0.6254, 0.2503, 0.5446], ["O", 0.3904, 0.3709, 0.4798], ["O", 0.1058, 0.4095, 0.6895], ["O", 0.9776, 0.1165, 0.5819], ["O", 0.2765, 0.5059, 0.5667], ["Hf", 0.6916, 0.9578, 0.6186], ["O", 0.7505, 0.8719, 0.8631], ["Hf", 0.9054, 0.8331, 0.8958], ["Hf", 0.4781, 0.8132, 0.7575], ["Hf", 0.7501, 0.7619, 0.7175], ["Hf", 0.3631, 0.9119, 0.5598], ["O", 0.1452, 0.6211, 0.4908], ["O", 0.1877, 0.2472, 0.5782], ["O", 0.9346, 0.225, 0.9441], ["O", 0.4402, 0.0011, 0.5121], ["O", 0.9236, 0.425, 0.8171], ["O", 0.0258, 0.4999, 0.8903], ["Hf", 0.8281, 0.5093, 0.8853], ["Hf", 0.3141, 0.3462, 0.5439], ["O", 0.3468, 0.9976, 0.6266], ["O", 0.0259, 0.8647, 0.6523], ["O", 0.0779, 0.6372, 0.756], ["O", 0.4734, 0.4924, 0.7908], ["O", 0.1404, 0.1055, 0.9686], ["O", 0.1871, 0.2777, 0.8862], ["Hf", 0.187, 0.1035, 0.6163], ["O", 0.5625, 0.9849, 0.6669], ["O", 0.6979, 0.1204, 0.5864], ["O", 0.5474, 0.7427, 0.7], ["O", 0.4592, 0.2625, 0.5673], ["O", 0.1811, 0.9763, 0.5649], ["O", 0.4744, 0.9862, 0.7895], ["O", 0.0061, 0.1973, 0.8381], ["O", 0.8284, 0.2674, 0.5113], ["Hf", 0.9666, 0.4697, 0.6475], ["O", 0.2896, 0.1955, 0.6657], ["O", 0.2121, 0.7032, 0.8584], ["O", 0.3258, 0.7389, 0.7865], ["O", 0.0288, 0.0867, 0.4985], ["O", 0.7208, 0.5978, 0.7413], ["O", 0.6273, 0.1535, 0.4831], ["O", 0.9851, 0.8243, 0.8316], ["Hf", 0.4421, 0.83, 0.6522], ["O", 0.1804, 0.2862, 0.4984], ["Hf", 0.5045, 0.9944, 0.9231], ["Hf", 0.4708, 0.3152, 0.7681], ["Hf", 0.8427, 0.2234, 0.6193], ["O", 0.7861, 0.6215, 0.8346], ["O", 0.0162, 0.1045, 0.7501], ["Hf", 0.9137, 0.7394, 0.6138], ["O", 0.777, 0.6426, 0.5108], ["O", 0.7289, 0.3511, 0.5866], ["O", 0.6651, 0.0871, 0.9618], ["O", 0.2239, 0.5034, 0.8098], ["O", 0.7876, 0.3131, 0.871], ["O", 0.6688, 0.3515, 0.7877], ["O", 0.8719, 0.8961, 0.9659], ["Hf", 0.3248, 0.0614, 0.8126], ["Hf", 0.7032, 0.2396, 0.9232], ["O", 0.5332, 0.1968, 0.7246], ["Hf", 0.3771, 0.2568, 0.8927], ["Hf", 0.1594, 0.227, 0.7168], ["O", 0.3313, 0.3661, 0.7309], ["O", 0.8587, 0.3389, 0.6699], ["O", 0.9702, 0.3512, 0.5924], ["O", 0.087, 0.6274, 0.6244]]}, "structure_after_r2scan": {"lattice_angstrom": [[10.9, 0.0, 0.0], [0.0, 10.9, 0.0], [0.0, 0.0, 29.927]], "sites_fractional": [["Ga", 0.9841, 0.9904, 0.4472], ["Ga", 0.2615, 0.279, 0.4455], ["Ga", 0.0244, 0.5204, 0.4595], ["Ga", 0.241, 0.7258, 0.4626], ["Ga", 0.5114, 0.027, 0.4604], ["Ga", 0.7488, 0.2299, 0.4547], ["Ga", 0.5131, 0.4599, 0.4621], ["Ga", 0.7885, 0.7528, 0.4656], ["P", 0.1221, 0.3899, 0.4056], ["P", 0.3764, 0.1273, 0.4098], ["P", 0.1361, 0.8711, 0.4131], ["P", 0.3898, 0.6195, 0.4184], ["P", 0.6381, 0.37, 0.4084], ["P", 0.873, 0.124, 0.4047], ["P", 0.631, 0.8744, 0.4201], ["P", 0.8855, 0.6284, 0.4115], ["Ga", 0.0023, 0.2543, 0.3629], ["Ga", 0.2521, 0.9999, 0.365], ["Ga", 0.0054, 0.7524, 0.3651], ["Ga", 0.2598, 0.5097, 0.365], ["Ga", 0.5028, 0.2513, 0.3639], ["Ga", 0.7422, 0.9927, 0.3652], ["Ga", 0.5043, 0.7523, 0.3697], ["Ga", 0.7563, 0.5057, 0.3652], ["P", 0.125, 0.125, 0.3187], ["P", 0.375, 0.375, 0.3187], ["P", 0.125, 0.625, 0.3187], ["P", 0.375, 0.875, 0.3187], ["P", 0.625, 0.125, 0.3187], ["P", 0.875, 0.375, 0.3187], ["P", 0.625, 0.625, 0.3187], ["P", 0.875, 0.875, 0.3187], ["Ga", 0.0, 0.0, 0.2732], ["Ga", 0.25, 0.25, 0.2732], ["Ga", 0.0, 0.5, 0.2732], ["Ga", 0.25, 0.75, 0.2732], ["Ga", 0.5, 0.0, 0.2732], ["Ga", 0.75, 0.25, 0.2732], ["Ga", 0.5, 0.5, 0.2732], ["Ga", 0.75, 0.75, 0.2732], ["P", 0.125, 0.375, 0.2276], ["P", 0.375, 0.125, 0.2276], ["P", 0.125, 0.875, 0.2276], ["P", 0.375, 0.625, 0.2276], ["P", 0.625, 0.375, 0.2276], ["P", 0.875, 0.125, 0.2276], ["P", 0.625, 0.875, 0.2276], ["P", 0.875, 0.625, 0.2276], ["Ga", 0.0, 0.25, 0.1821], ["Ga", 0.25, 0.0, 0.1821], ["Ga", 0.0, 0.75, 0.1821], ["Ga", 0.25, 0.5, 0.1821], ["Ga", 0.5, 0.25, 0.1821], ["Ga", 0.75, 0.0, 0.1821], ["Ga", 0.5, 0.75, 0.1821], ["Ga", 0.75, 0.5, 0.1821], ["P", 0.125, 0.125, 0.1366], ["P", 0.375, 0.375, 0.1366], ["P", 0.125, 0.625, 0.1366], ["P", 0.375, 0.875, 0.1366], ["P", 0.625, 0.125, 0.1366], ["P", 0.875, 0.375, 0.1366], ["P", 0.625, 0.625, 0.1366], ["P", 0.875, 0.875, 0.1366], ["Ga", 0.0019, 0.9972, 0.0911], ["Ga", 0.2438, 0.254, 0.0922], ["Ga", 0.9938, 0.5027, 0.0878], ["Ga", 0.2472, 0.7508, 0.0905], ["Ga", 0.5007, 0.9996, 0.0918], ["Ga", 0.7485, 0.2508, 0.0899], ["Ga", 0.5005, 0.5004, 0.0895], ["Ga", 0.749, 0.7487, 0.0898], ["P", 0.1178, 0.3706, 0.0413], ["P", 0.3638, 0.1207, 0.0502], ["P", 0.121, 0.8735, 0.0421], ["P", 0.3805, 0.6382, 0.0459], ["P", 0.6165, 0.3631, 0.042], ["P", 0.8716, 0.1163, 0.0458], ["P", 0.6224, 0.8744, 0.0456], ["P", 0.8635, 0.6249, 0.0375], ["Ga", 0.0129, 0.2114, 1.0], ["Ga", 0.2559, 0.9993, 0.9986], ["Ga", 0.9676, 0.7829, 0.9965], ["Ga", 0.2705, 0.4903, 0.0076], ["Ga", 0.4588, 0.2472, 0.9994], ["Ga", 0.7504, 0.9878, 0.9984], ["Ga", 0.5031, 0.7667, 0.9918], ["Ga", 0.7119, 0.51, 0.9945], ["O", 0.586, 0.8296, 0.9408], ["Hf", 0.1207, 0.7726, 0.7945], ["Hf", 0.9387, 0.9887, 0.6965], ["O", 0.8205, 0.8923, 0.578], ["Hf", 0.6391, 0.5376, 0.7948], ["O", 0.7999, 0.0564, 0.6583], ["O", 0.3551, 0.9016, 0.7104], ["O", 0.898, 0.6417, 0.6795], ["O", 0.8542, 0.8672, 0.7332], ["O", 0.9607, 0.4401, 0.5086], ["O", 0.5341, 0.3256, 0.9174], ["O", 0.5285, 0.6873, 0.8146], ["O", 0.7855, 0.0808, 0.8069], ["Hf", 0.4663, 0.5043, 0.9277], ["Hf", 0.359, 0.5995, 0.8339], ["O", 0.7337, 0.7949, 0.6479], ["Hf", 0.3951, 0.0826, 0.6916], ["O", 0.7594, 0.4163, 0.9452], ["Hf", 0.97, 0.0164, 0.8119], ["Hf", 0.8098, 0.2694, 0.8069], ["O", 0.2711, 0.1224, 0.7484], ["Hf", 0.0543, 0.1462, 0.9079], ["O", 0.5133, 0.8652, 0.5922], ["O", 0.6133, 0.5269, 0.8825], ["O", 0.0953, 0.8629, 0.7356], ["O", 0.2308, 0.6316, 0.6969], ["O", 0.3862, 0.2315, 0.8211], ["Hf", 0.6135, 0.7229, 0.8814], ["O", 0.0173, 0.7705, 0.559], ["O", 0.6111, 0.4256, 0.5122], ["Hf", 0.6319, 0.9754, 0.8233], ["Hf", 0.0719, 0.72, 0.6927], ["Hf", 0.183, 0.4955, 0.7378], ["O", 0.5733, 0.6003, 0.9742], ["O", 0.8346, 0.567, 0.5957], ["O", 0.2837, 0.7746, 0.5203], ["O", 0.8935, 0.8815, 0.4839], ["O", 0.0334, 0.7486, 0.9383], ["O", 0.2937, 0.7595, 0.607], ["Hf", 0.0064, 0.2547, 0.5318], ["Hf", 0.0805, 0.3777, 0.8335], ["Hf", 0.1764, 0.6647, 0.5674], ["O", 0.1524, 0.9675, 0.8145], ["O", 0.0864, 0.33, 0.7697], ["O", 0.381, 0.3874, 0.9782], ["Hf", 0.9731, 0.9475, 0.545], ["O", 0.4308, 0.6639, 0.8943], ["Hf", 0.7906, 0.4748, 0.5385], ["O", 0.4134, 0.1523, 0.949], ["O", 0.2579, 0.5709, 0.9534], ["O", 0.5095, 0.8873, 0.8643], ["O", 0.9643, 0.0028, 0.8854], ["O", 0.3534, 0.442, 0.8775], ["O", 0.333, 0.0641, 0.8789], ["O", 0.6004, 0.1093, 0.8764], ["O", 0.7998, 0.6725, 0.9136], ["Hf", 0.1335, 0.62, 0.9114], ["O", 0.0433, 0.1298, 0.667], ["O", 0.6406, 0.854, 0.7675], ["O", 0.3773, 0.9057, 0.9703], ["Hf", 0.6058, 0.2469, 0.5437], ["O", 0.3768, 0.3693, 0.4798], ["O", 0.0827, 0.4068, 0.6884], ["O", 0.9599, 0.1147, 0.5816], ["O", 0.2601, 0.5057, 0.5649], ["Hf", 0.6705, 0.9541, 0.6175], ["O", 0.7379, 0.8682, 0.8627], ["Hf", 0.891, 0.8306, 0.8966], ["Hf", 0.4611, 0.8083, 0.7573], ["Hf", 0.7269, 0.7499, 0.7134], ["Hf", 0.3443, 0.9124, 0.5593], ["O", 0.1315, 0.6204, 0.4894], ["O", 0.1677, 0.2483, 0.5781], ["O", 0.929, 0.2244, 0.9438], ["O", 0.4253, 0.9972, 0.511], ["O", 0.9034, 0.4238, 0.8188], ["O", 0.0141, 0.4953, 0.8898], ["Hf", 0.814, 0.5034, 0.8829], ["Hf", 0.2963, 0.344, 0.5436], ["O", 0.3244, 0.9963, 0.6266], ["O", 0.0039, 0.8629, 0.6511], ["O", 0.0555, 0.6349, 0.756], ["O", 0.4547, 0.4879, 0.7874], ["O", 0.1341, 0.1039, 0.9688], ["O", 0.1783, 0.2731, 0.8846], ["Hf", 0.1627, 0.1032, 0.616], ["O", 0.5409, 0.9807, 0.6658], ["O", 0.6778, 0.1158, 0.5847], ["O", 0.5258, 0.7372, 0.6992], ["O", 0.4394, 0.2565, 0.5664], ["O", 0.1619, 0.9773, 0.5639], ["O", 0.4594, 0.9826, 0.7878], ["O", 0.9932, 0.1949, 0.8386], ["O", 0.812, 0.2681, 0.5111], ["Hf", 0.9445, 0.4666, 0.6461], ["O", 0.2645, 0.193, 0.6651], ["O", 0.1948, 0.6955, 0.8579], ["O", 0.3069, 0.7334, 0.7854], ["O", 0.0093, 0.0858, 0.4981], ["O", 0.7008, 0.5867, 0.7386], ["O", 0.6147, 0.1515, 0.482], ["O", 0.9694, 0.8239, 0.8317], ["Hf", 0.4206, 0.8262, 0.6517], ["O", 0.1676, 0.2784, 0.4975], ["Hf", 0.4931, 0.989, 0.9211], ["Hf", 0.4505, 0.3118, 0.7653], ["Hf", 0.8219, 0.2191, 0.6185], ["O", 0.7627, 0.618, 0.8335], ["O", 0.9932, 0.1007, 0.7507], ["Hf", 0.8931, 0.737, 0.6118], ["O", 0.7637, 0.6338, 0.5072], ["O", 0.7096, 0.3464, 0.5855], ["O", 0.6563, 0.084, 0.9605], ["O", 0.2059, 0.4975, 0.8088], ["O", 0.7689, 0.3038, 0.8687], ["O", 0.6528, 0.3444, 0.7861], ["O", 0.8623, 0.8926, 0.966], ["Hf", 0.3109, 0.057, 0.8112], ["Hf", 0.6902, 0.2381, 0.9226], ["O", 0.5095, 0.1977, 0.7199], ["Hf", 0.3685, 0.2503, 0.8904], ["Hf", 0.1364, 0.2249, 0.7169], ["O", 0.3045, 0.3602, 0.7308], ["O", 0.8372, 0.3358, 0.6685], ["O", 0.948, 0.3493, 0.5909], ["O", 0.0653, 0.625, 0.6234]]}, "definitions": "The barrier for holes is the channel's valence edge less the insulator's, and that for electrons is the insulator's conduction edge less the channel's. By our own rule, the glass's valence edge passes over one filled level for every 20 anions, which in oxides usually puts it 0.2 to 0.7 eV under the highest, and with nitrogen can put it further. Its conduction edge passes over up to as many empty levels that are spread over fewer than ten atoms.", "run_times": ["r²SCAN and HSE06 on the channel's crystal in our DFT code (8 atoms): 15 s on 16 vCPUs (AMD EPYC).", "melt, quench and vibrations of the glass with PET-MAD, 6 runs (99 atoms): 858 to 1,550 s each on 4 vCPUs (AMD EPYC, Intel Xeon).", "r²SCAN relaxation of the glass in our DFT code, 6 runs (99 atoms): 121 to 575 s each on 16 vCPUs (AMD EPYC, Intel Xeon).", "levels of the glass in our DFT code, once with HSE06 and twice with dielectric-dependent PBE0, 6 runs (99 atoms): 457 to 883 s each on 16 vCPUs (AMD EPYC, Intel Xeon).", "melt and quench of the insulator on the channel with PET-MAD, 10 runs (214 atoms): 559 to 2,230 s each on 16 vCPUs (AMD EPYC, Intel Xeon).", "r²SCAN relaxation of the stack in our DFT code, 10 runs (214 atoms): 321 to 572 s each on 16 vCPUs (AMD EPYC, Intel Xeon)."]}